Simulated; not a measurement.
{"formula": "MnP5O15", "space_group": "P2_1/m", "property": "relaxed structure and formation energy", "method": {"name": "r²SCAN+U+rVV10 (U = 1.7 eV on Mn)", "program": "dft", "known_error": "On oxides and halides with a U in our tests, it missed measured formation enthalpies by 0.03 eV per atom and volumes by 2% on average. Its competing phases and elements may have used any of our builds. Put on one zero, their energies agreed within 0.13 meV per atom in nine of ten, but about one magnetic run in fifty ended in another state."}, "notes": ["A learned potential took the relaxation's first steps, and DFT finished it. No distortion of lower symmetry was looked for, except any that an order of spins or orbitals brings, so the crystal may be unstable against one.", "The hull is built from a list of measured and predicted phases of these elements, in the same method. Most of those were relaxed by a learned potential and then loosely by DFT, which in a few left the potential's cell as it was.", "The energies of the metals with a U, and of O₂, F₂ and Cl₂, each have a shift that is fitted to measured formation enthalpies.", "A label such as P1 counts that element's sites, in the structure's order.", "The formation energy is relative to Mn's fitted energy, black P (measured enthalpies usually start from red P or else from white P, which lies higher) and O₂'s fitted energy.", "In our tests on oxides, the gap in r²SCAN with a U missed measured ones by 0.5 eV on average, and was about as often too wide as too narrow.", "r²SCAN+U+rVV10 can choose the wrong magnetic order, or give one to a crystal that really has none."], "caution": "Some of these results are doubtful; see the notes after them.", "values": {"formation_energy_eV_per_atom": -2.06, "energy_above_hull_meV_per_atom": 107, "band_gap_eV": 0.86, "gap_is_direct": true, "least_direct_gap_eV": 0.86, "density_g_per_cm3": 2.67, "volume_Å3_per_atom": 13.33, "magnetic_order": "ferromagnetic", "kind_of_order_is_decided_in_this_method": false, "net_moment_μB_per_formula_unit": 4.0, "dimensions_of_bonding": 2, "is_polar": false, "nearest_neighbours_Å": {"P–O": 1.45, "Mn–O": 1.85}, "neighbours": {"Mn": "6 O (2 at 1.85, 2 at 1.89 and 2 at 1.91 Å) [MnO₆ octahedron]", "P1, P2 and P3": "4 O at 1.45 to 1.66 Å", "O1, O3 and O7": "1 P at 1.45 to 1.50 Å", "O2, O5 and O9": "2 P at 1.55 to 1.66 Å (132 to 136° apart)", "O4, O6 and O8": "1 P at 1.51 to 1.53 Å and 1 Mn at 1.85 to 1.91 Å (P–O–Mn 127 to 140°)"}, "lowest_mixture_of_other_formulas": [{"formula": "MnP3O9", "space_group": "Pccn", "share_of_atoms": 0.619, "formation_energy_eV_per_atom": -2.315, "structure_is_from": "the Materials Project"}, {"formula": "P2O5", "space_group": "Pnma", "share_of_atoms": 0.333, "formation_energy_eV_per_atom": -2.201, "structure_is_from": "the Materials Project"}, {"formula": "O2", "share_of_atoms": 0.048}], "energy_above_that_mixture_meV_per_atom": 107}, "structure": {"cell": {"a": 4.934, "b": 13.309, "c": 8.734, "beta": 102.53}, "sites": [["Mn", "2a", 0, 0, 0], ["P", "2e", 0.0255, 0.25, 0.4915], ["P", "4f", 0.1521, 0.0705, 0.682], ["P", "4f", 0.5007, 0.1398, 0.9794], ["O", "2e", 0.3158, 0.25, 0.465], ["O", "2e", 0.4463, 0.25, 0.0329], ["O", "2e", 0.8376, 0.25, 0.3312], ["O", "4f", -0.0229, 0.0263, 0.7898], ["O", "4f", 0.038, 0.6599, 0.4034], ["O", "4f", 0.1899, 0.623, -0.0193], ["O", "4f", 0.2837, 0.0064, 0.5859], ["O", "4f", 0.3388, 0.0697, 0.062], ["O", "4f", 0.3891, 0.1397, 0.799]], "relaxed_in": "r²SCAN+U+rVV10 (U = 1.7 eV on Mn)", "before_relaxation": {"source": "a calculated one from the Alexandria database", "space_group": "P2_1/m", "cell": {"a": 5.077, "b": 13.571, "c": 9.211, "beta": 99.57}, "sites": [["Mn", "2a", 0, 0, 0], ["P", "2e", 0.0019, 0.25, 0.5204], ["P", "4f", 0.1561, 0.0703, 0.6878], ["P", "4f", 0.4933, 0.1391, 0.9644], ["O", "2e", 0.2732, 0.25, 0.4731], ["O", "2e", 0.4436, 0.25, 0.0108], ["O", "2e", 0.7995, 0.25, 0.3799], ["O", "4f", 0.0088, 0.0128, 0.7929], ["O", "4f", 0.0413, 0.6607, 0.3716], ["O", "4f", 0.2069, 0.6224, 0.0013], ["O", "4f", 0.2723, 0.0162, 0.5766], ["O", "4f", 0.3269, 0.0748, 0.0498], ["O", "4f", 0.3931, 0.135, 0.794]]}}, "notes_on_the_results": {"notes": ["Another state ties with parallel spins, which are shown by convention.", "The crystal's relaxation moved far from the starting structure.", "Through its 6 O, Mn shares corners with 6 P. Through its 4 O, P1 shares corners with 2 P (P–O–P 132°). Through its 4 O, P2 shares corners with 1 Mn and 2 P (P–O–P 132°). Through its 4 O, P3 shares corners with 2 Mn and 2 P (P–O–P 132 to 136°).", "The strongest bonds, judged by their lengths, form layers, and the shortest contact between those is O–O at 2.84 Å.", "No other structure of this formula was found to lie lower.", "The magnetic order is undecided, since the lowest states are too close to rank with confidence.", "Occupations of the d shells' natural orbitals, out of 1 for each spin, with U = 1.7 eV on Mn: Mn, majority 0.99 × 3, 0.46, 0.43 and minority 0.31, 0.29, 0.16, 0.13, 0.11.", "The band gap is direct, at the zone-boundary point k = (0.5, 0, 0). Both edges of the gap belong to the minority spin. The conduction bands are as low at a point near k = (0.27, 0, 0.29), to within 0.01 eV. Here k is in the reciprocal axes of the conventional cell."]}, "run_times": {"relaxation_and_ground_state": ["The learned potential PET-OMat, first guess at the structure, which DFT may not use (42 atoms): 15 s on 4 vCPUs (AMD EPYC).", "r²SCAN+U+rVV10 single point, 29 runs: from 16 s (42 atoms, 48 k-points, light settings) to 57 s (84 atoms, 20 k-points, spin-polarised, light settings) on 16 vCPUs (AMD EPYC), summing to 15 min.", "r²SCAN+U+rVV10 search for the lowest filling of the orbitals (42 atoms, 6 k-points, spin-polarised, light settings): 58 s on 16 vCPUs (AMD EPYC).", "r²SCAN+U+rVV10 relaxation, 7 runs (spin-polarised): from 46 s (42 atoms, 84 k-points, 2 steps) to 1.8 min (42 atoms, 36 k-points, 13 steps) on 16 vCPUs (AMD EPYC), summing to 8.1 min.", "r²SCAN+U+rVV10 single point with band energies, 2 runs (42 atoms, 80 k-points, spin-polarised): 61 s (bands at 35 k-points) and 2.1 min (bands at 112 k-points) on 16 vCPUs (AMD EPYC).", "Together these used 7.3 vCPU-hours."]}}